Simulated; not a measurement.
{"material": "amorphous Si₃₈Sr₃₁Mg₂₂La₉ oxynitride with 7% N", "family": "silicate, aluminate and oxynitride glasses", "design": {"Al": 0, "Mg": 22, "Sr": 31, "La": 9, "Y": 0, "Sc": 0, "Ta": 0, "Ti": 0, "nitrogen": 7}, "nominal_atomic_percent": {"Si": 15.99, "Sr": 13.04, "Mg": 9.26, "La": 3.79, "O": 53.87, "N": 4.05}, "method": "A learned potential (a NEP fitted to r²SCAN) cooled 16 melts of about 400 atoms from 3689 K at 7 K/ps in LAMMPS. Anions were kept from pairing in the melts, and any percentage of N in the name is of the anions. The densities and neighbours are the potential's, at 300 K, over the 16 that stayed amorphous. The mean coordination counts the anions around a cation, which lie within 3.2 Å of La, 2.7 Å of Mg, 2.1 Å of Si and 3.3 Å of Sr, or 0.1 Å more for nitrogen. The neighbours are counted in the same way. The rest are means over small cells, which the potential quenched faster. r²SCAN in the DFT code relaxed the atoms without spin, in a cell whose volume the potential had set, and HSE06 was run on the result. A gap lies between a cell's highest filled and lowest empty levels at Γ, so tail and defect states count. The formation energy is from the elements' crystals and O₂ and N₂ molecules, with no correction. The quench is many orders of magnitude faster than any real melt's, and the glass has no hydrogen or pores, so a deposited film may be denser or lighter. This composition may crystallise, unmix or lose nitrogen when it is really melted.", "check_against_measurements": {"summary": "This method's density was compared with 56 measurements on bulk silicate, aluminate and oxynitride glasses, of which 23 were new after the potential's last refit. It was 4% low on average and 11% low at worst, in the only glass with Ta, and a change between two glasses was off by 3.7% (root mean square). Only one glass had Ti, and every one with nitrogen also had Mg, Sr, Sc, Y or La. The number density is the same quantity over the known mean mass, so it has the same errors. No deposited film was compared, and nor was any gap, formation energy or coordination number.", "properties": {"density": {"bar": "met", "least_change_taken_as_resolved": "8%"}, "number density": {"bar": "met", "least_change_taken_as_resolved": "8%"}}}, "density_g_per_cm3": {"mean": 3.756, "standard_error": 0.009}, "atoms_per_nm3": {"mean": 69.382, "standard_error": 0.148}, "mean_coordination": {"mean": 5.361, "standard_error": 0.011}, "formation_energy_ev_per_atom": {"mean": -3.009, "standard_error": 0.005}, "r2scan_gap_ev": {"mean": 3.383, "standard_error": 0.075}, "hse06_gap_ev": {"mean": 4.267, "standard_error": 0.089}, "each_glass_density_g_per_cm3": [3.756, 3.696, 3.739, 3.707, 3.788, 3.767, 3.77, 3.754, 3.736, 3.806, 3.751, 3.727, 3.833, 3.786, 3.72, 3.766], "neighbours": {"La": {"O": {"number": 6.574, "distance_angstrom": 2.562}, "N": {"number": 0.384, "distance_angstrom": 2.659}}, "Mg": {"O": {"number": 4.371, "distance_angstrom": 2.053}, "N": {"number": 0.265, "distance_angstrom": 2.167}}, "Si": {"O": {"number": 3.491, "distance_angstrom": 1.646}, "N": {"number": 0.509, "distance_angstrom": 1.708}}, "Sr": {"O": {"number": 6.677, "distance_angstrom": 2.673}, "N": {"number": 0.407, "distance_angstrom": 2.862}}}, "small_cells": {"asked": 6, "relaxed": 6, "with_hse06": 6, "whose_relaxation_ended_early": 0, "with_crystalline_order": 0}, "run_times": ["a learned potential's quench at 7 K/ps in LAMMPS, 4 melts to a run, 4 runs (399 to 402 atoms): 2,130 to 3,711 s each on 4 vCPUs (AMD EPYC).", "a learned potential's quench of 6 small cells in LAMMPS (79 atoms): 221 s on 4 vCPUs (AMD EPYC).", "r²SCAN relaxation, 6 runs (76 to 80 atoms): 43 to 130 s each on 16 vCPUs (Intel Xeon).", "r²SCAN single point, 6 runs (76 to 80 atoms): 6 to 19 s each on 16 vCPUs (AMD EPYC, Intel Xeon).", "HSE06 single point, 6 runs (76 to 80 atoms): 26 to 40 s each on 16 vCPUs (Intel Xeon)."]}